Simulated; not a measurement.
{"formula": "La3ZnO6", "space_group": "Cmc2_1", "property": "electric field gradients and quadrupole couplings", "method": {"name": "r²SCAN", "program": "dft", "known_error": "In our tests on 74 crystals, none a known magnet or with a U, 83 quadrupole couplings lay typically 10% from the measured ones, but small ones can be far off, and in four salts with nearly degenerate d orbitals Fe's Mössbauer splittings were mostly 1.6 to 3 times too large."}, "notes": ["The gradients are for atoms at rest. Vzz is the tensor's principal value of largest size. A coupling is the size of eQVzz/h, for the isotope's tabulated quadrupole moment Q (Stone, IAEA, INDC(NDS)-0833, 2021). A site's number counts its element's sites in the structure's order.", "The gradients are those of the magnetic state, whose order, uneven filling of the orbitals or slight distortion can give a site a gradient or an asymmetry that the structure's symmetry forbids. Where it makes a site's atoms differ, the largest is given. An NQR line leaves out the hyperfine field of that order, which would split it.", "The remaining notes are on the crystal's structure and ground state.", "Without a U, r²SCAN can turn an insulating oxide or halide with moments into a metal.", "r²SCAN can give a metal moments that are too large, or that the real one lacks, and can choose the wrong order."], "caution": "Some of these results are doubtful; see the notes after them.", "structure": {"cell": {"a": 9.515, "b": 11.753, "c": 5.7}, "sites": [["La", "4a", 0, 0.106, 0], ["La", "8b", 0.1978, 0.389, 0.0403], ["Zn", "4a", 0, 0.3054, 0.5737], ["O", "4a", 0, 0.2892, 0.2422], ["O", "4a", 0, 0.4629, 0.7069], ["O", "8b", 0.1551, 0.2393, 0.7533], ["O", "8b", 0.1574, 0.0118, 0.2729]], "relaxed_in": "r²SCAN", "starting_structure": "a calculated one from the Alexandria database"}, "values": {"sites": {"La1": {"Vzz_1e21_V_per_m2": -5.27, "asymmetry": 0.74, "Vzz_axis": "at 85° to its shortest bond (to O)", "isotope": "139La", "quadrupole_coupling_size_MHz": 26.2, "highest_NQR_line_MHz": 5.3}, "La2": {"Vzz_1e21_V_per_m2": -14.6, "asymmetry": 0.58, "Vzz_axis": "at 40° to its shortest bond (to O)", "isotope": "139La", "quadrupole_coupling_size_MHz": 72.7, "highest_NQR_line_MHz": 15.0}, "Zn": {"Vzz_1e21_V_per_m2": 8.18, "asymmetry": 0.48, "isotope": "67Zn", "quadrupole_coupling_size_MHz": 24.1, "highest_NQR_line_MHz": 6.95}, "O1": {"Vzz_1e21_V_per_m2": -5.78, "asymmetry": 0.79, "isotope": "17O", "quadrupole_coupling_size_MHz": 3.58, "highest_NQR_line_MHz": 0.98}, "O2": {"Vzz_1e21_V_per_m2": 13.3, "asymmetry": 0.26, "isotope": "17O", "quadrupole_coupling_size_MHz": 8.24, "highest_NQR_line_MHz": 2.44}, "O3": {"Vzz_1e21_V_per_m2": 4.18, "asymmetry": 0.39, "isotope": "17O", "quadrupole_coupling_size_MHz": 2.59, "highest_NQR_line_MHz": 0.754}, "O4": {"Vzz_1e21_V_per_m2": -1.17, "asymmetry": 0.64, "isotope": "17O", "quadrupole_coupling_size_MHz": 0.724, "highest_NQR_line_MHz": 0.203}}}, "ground_state": {"method": "r²SCAN", "program": "dft", "energy_above_hull_meV_per_atom": 89, "magnetic_order": "ferromagnetic"}, "notes_on_the_results": {"notes": ["At Zn, O1, O2, O3 and O4, a coarser mesh of k-points may change the gradient by up to a quarter, or by 0.04 × 10²¹ V/m² where it is small."]}, "run_times": {"this_property": ["r²SCAN single point with electric field gradients, 2 runs (20 atoms, spin-polarised): 62 s (288 k-points) and 1.8 min (588 k-points) on 16 vCPUs (AMD EPYC)."]}}